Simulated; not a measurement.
{"formula": "CsCrH4", "space_group": "C2/m", "property": "effective masses", "method": {"name": "r²SCAN without spin–orbit coupling or phonons, as the bare bands' conductivity masses, averaged over each edge's carriers at 300 K", "program": "The DFT code and BoltzTraP2 26.3.1", "known_error": "We have no test on magnets or on bands as narrow as its holes', whose masses depend strongly on the functional, and whose real carriers often hop as small polarons."}, "notes": ["A carrier's mass is the harmonic mean over directions.", "The distance to the next band is the least at one k-point, among the states within 0.1 eV of the edge.", "The moments are held in their order, which a real crystal may have lost at 300 K. Another order, even of nearly the same energy, can halve or double a heavy mass.", "Values are capped at 50 mₑ. A heavier mass is only rough, and the interpolation's noise can make it far too light.", "Coordinates of k are in the reciprocal axes of the conventional cell.", "The remaining notes are on the crystal's structure and ground state.", "r²SCAN can choose the wrong magnetic order, or give one to a crystal that really has none."], "caution": "Some of these results are doubtful; see the notes after them.", "values": {"electron_mass_mₑ": 1.4, "electron_masses_by_direction_mₑ": {"at 24° from c": 0.71, "at 16° from [101]": 2.2, "along b": 3.1}, "electron_density_of_states_mass_mₑ": 1.5, "effective_density_of_conduction_states_at_300_K_per_cm3": 4.6e+19, "conduction_bottom_at": "Γ", "distance_to_the_next_conduction_band_of_its_spin_eV": 0.6, "hole_mass_mₑ": 4.5, "hole_masses_by_direction_mₑ": {"along c": 1.7, "normal to the bc plane": 20, "along b": "over 50"}, "hole_density_of_states_mass_mₑ": 7.5, "effective_density_of_valence_states_at_300_K_per_cm3": 5.1e+20, "valence_top_at": "zone-boundary point k = (0, 0, 0.5)", "distance_to_the_next_valence_band_of_its_spin_eV": 1.19}, "structure": {"cell": {"a": 12.503, "b": 6.419, "c": 4.801, "beta": 104.6}, "sites": [["Cs", "4i", 0.1807, 0, 0.1477], ["Cr", "4i", 0.4651, 0, 0.7116], ["H", "4g", 0, 0.3191, 0], ["H", "4i", 0.3353, 0, 0.7388], ["H", "8j", 0.0854, 0.3365, 0.5694]], "relaxed_in": "r²SCAN", "starting_structure": "a calculated one from the Alexandria database"}, "ground_state": {"method": "r²SCAN", "program": "dft", "energy_above_hull_meV_per_atom": 32, "magnetic_order": "antiferromagnetic"}, "notes_on_the_results": {"notes": ["Holes, whose edge lies at the zone-boundary point k = (0, 0, 0.5): 1.67 mₑ along c, 20.4 normal to the bc plane and 66 along b, with a harmonic mean of 4.53. Their density-of-states mass, with all bands and valleys, is 7.49 mₑ. At the edge's own wavevector, the next band of its spin lies 1.29 eV lower. Among the states within 0.1 eV of the edge, that vertical distance falls to about 1.19 eV.", "The gap of these bands, 1.50 eV, is well under HSE06's, 2.63, but HSE06 can overstate the gaps of such compounds, so either may be the nearer.", "The remaining notes are on the crystal's structure and ground state.", "Without a U, the gap in r²SCAN of a compound with moments on an open d shell can be several times too narrow."]}, "run_times": {"this_property": ["r²SCAN single point with band energies, 5 runs (12 atoms, 192 k-points, spin-polarised): from 16 s (bands at 80 k-points) to 42 s (bands at 320 k-points) on 16 vCPUs (Intel Xeon), summing to 2.5 min.", "BoltzTraP2, band interpolation and Boltzmann transport (12 atoms, 6 bands, 602 irreducible k-points): 10 s on 4 vCPUs (AMD EPYC).", "Together these used 40 vCPU-minutes."]}}